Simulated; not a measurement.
{"formula": "YInGa2Br6", "space_group": "R3", "property": "spin–orbit splittings at the band edges", "method": {"name": "r²SCAN with spin–orbit coupling", "program": "dft", "known_error": "In our tests on 11 semiconductors with no atom heavier than tellurium, r²SCAN's split-off energies were typically 5% under the measured ones (in Carrier and Wei, arXiv:cond-mat/0403409), while its gaps are usually too narrow, and its spin splittings have had only one test against measurement (Sakano et al., arXiv:1205.3005)."}, "notes": ["The bands, and so the gap, were made self-consistent with spin–orbit coupling, with no atom moved.", "Coordinates of k are in the reciprocal axes of the conventional cell.", "The remaining notes are on the crystal's structure and ground state.", "The gap of a halide in r²SCAN+rVV10 is typically 25 to 35% too narrow, by our tests."], "structure": {"cell": {"a": 7.767, "c": 19.821}, "sites": [["Y", "3a", 0, 0, 0], ["In", "3a", 0, 0, 0.4841], ["Ga", "3a", 0, 0, 0.1997], ["Ga", "3a", 0, 0, 0.6831], ["Br", "9b", 0.0487, 0.351, 0.5915], ["Br", "9b", 0.0655, 0.6939, 0.7566]], "relaxed_in": "r²SCAN+rVV10", "starting_structure": "a calculated one from the Alexandria database"}, "values": {"r²SCAN_gap_without_the_coupling_eV": 3.13, "r²SCAN_gap_with_the_coupling_eV": 3.09, "valence_top_at": "near k = (0, 0, 0.13)", "conduction_bottom_at": "near k = (0.54, −0.12, 0.54)", "valence_spin_splitting_meV": 7, "valence_spin_splitting_coefficient_α_eV_Å": 0.14, "conduction_spin_splitting_meV": 31, "conduction_spin_splitting_coefficient_α_eV_Å": 0.21}, "ground_state": {"method": "r²SCAN+rVV10", "program": "dft", "energy_above_hull_meV_per_atom": 111, "magnetic_order": "none"}, "notes_on_the_results": {"notes": ["Without the coupling, neither edge is a threefold level that lies clear of the other bands, so no split-off energy is given.", "Spins at the valence edge: the band's two branches lie 6.6 meV apart. The edge lies 0.040 Å⁻¹ from Γ, where time reversal makes them meet, and under 1 meV higher than the band there. Near Γ they part by 2αk, with a linear coefficient α of 0.14 eV Å across [0 0 1] and 0.09 along it. The edge's offset is partly in a direction with less splitting, and parts the levels only as 0.024 Å⁻¹ would at the largest α. The spins mix Rashba's pattern with a radial one. Their component along any one axis makes up at most 42% of their squared length, with each direction of k weighted by its splitting squared. Rashba's pattern makes up 30% of the spins' squared length, with the same weights.", "Spins at the conduction edge: the band's two branches lie 31 meV apart. The edge lies 0.104 Å⁻¹ from the zone-boundary point k = (0.5, 0, 0.5), where time reversal makes them meet, and 12 meV lower than the band there. Near that point they part by 2αk, with a linear coefficient α of 0.21 eV Å roughly along [2 3 −1], 0.07 roughly along [2 3 2], and next to nothing at right angles to both. The spins turn the opposite way to k as k goes round the point, in Dresselhaus's pattern. Their component along any one axis makes up at most 90% of their squared length, with each direction of k weighted by its splitting squared. The points that are equivalent to it, or nearly, have other axes, and over them all the share is 86%. Rashba's pattern makes up 15% of the spins' squared length, with the same weights."]}, "run_times": {"this_property": ["r²SCAN single point, 2 runs (10 atoms): 6 s (3×3×3 k-mesh) and 19 s (5×5×5 k-mesh) on 4 vCPUs (Intel Xeon).", "r²SCAN single point with band energies, 2 runs (10 atoms, 3×3×3 k-mesh): 11 s (bands at 25 k-points) and 19 s (bands at 47 k-points) on 4 vCPUs (Intel Xeon).", "r²SCAN+SOC single point with band energies (10 atoms, 3×3×3 k-mesh, with a search for the band edges over many further k-points): 30 s on 16 vCPUs (Intel Xeon).", "Together these used 12 vCPU-minutes."]}}